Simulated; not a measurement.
{"fragment": "BCl2", "formula": "BCl2", "face": "Rh(111)", "about": "Part of a network of reactions for the thermal atomic layer deposition of Rh on itself. The slab was cut from the crystal at rev-vdW-DF2's lattice (a = 3.811 Å), and is 6.6 Å thick, with its lowest 50% of atoms held. In rev-vdW-DF2's tests of this slab with Cl, CO and an adatom, a finer k-mesh than the energies' moved an energy of adsorption by up to 0.01 eV (0.6%), a wider cell (where the site was the same) by 0.04 eV (2.1%), and more held layers by 0.06 eV (3.0%), where the percentages are of those energies' mean size. The clean slab has no moment in rev-vdW-DF2, but r²SCAN+rVV10 has a magnetic state that is 3 meV an atom lower, which isn't used.", "method": "Plane-wave PAW DFT. rev-vdW-DF2 made the structures and vibrations, from starts that learned potentials proposed, and r²SCAN+rVV10, optB88-vdW and RPBE are single points on those structures. optB88-vdW is close kin to rev-vdW-DF2, so their agreement shows little, and RPBE has no dispersion, so it binds large fragments too weakly. A star marks what is adsorbed. Each fragment is alone in its cell on a clean face, where a film that grows is crowded and rough. Energies are electronic, with no zero-point energy unless they say so. The slab is Rh64, with its lowest 32 atoms held, in a cell of 1.01 nm² by 22.5 Å, with a dipole correction. Its k-mesh is 2×2 shifted for structures and 3×3 shifted for energies, which are extrapolated from a Gaussian smearing of 0.2 eV. Each energy had a search for lower electronic states. rev-vdW-DF2's also tested for a magnet, and the other methods have spin only where it found one. Free molecules and solids were relaxed in rev-vdW-DF2 too, in cells and meshes of their own, and each method has one cutoff for them and the slab. Atoms count as bonded within 1.22 times the sum of their covalent radii plus 0.1 Å, and hollows of different stacking aren't told apart. Wavenumbers are with the slab held still, so by the reduced mass the stretch of a bond to one of its atoms is too low, by up to about half where that atom is much the lighter.", "search": "The learned potential PET-MAD relaxed 112 starts, which were made by docking it at random sites. It then tried 64 changes to the lowest. Another learned potential relaxed 144 more starts. DFT relaxed 5 of the proposed structures.", "known_errors": ["Against 9 binding energies of H, O and small molecules on Ru, Rh and Ir, derived from measurements, the mean absolute error was 0.33 eV (29% of the mean size) in rev-vdW-DF2, 0.49 (43%) in r²SCAN+rVV10, 0.33 (29%) in optB88-vdW and 0.29 (25%) in RPBE. In rev-vdW-DF2, all of them were too strong. RPBE's error is mostly that of NH₃ and two alkanes, which it binds too weakly or not at all. In rev-vdW-DF2, 7 differences between them of over 0.2 eV (0.61 on average) were 25% off, and 100% had the right sign. So rev-vdW-DF2 missed our pass mark (0.2 eV and 25%, with differences under 50% off and 85% right in sign). Trends between faces are barely tested. No measured case had a halogen, a precursor or a large ligand, or was on Mo or a compound.", "A random 75 early fragments were searched again, about three times as hard and from another seed. In rev-vdW-DF2 that found a state over 0.1 eV lower (3% of a mean formation energy) in 6 of them, by at most 0.8 eV. The larger ones among them had had about 50 to 65 starts on PET-MAD, where later ones have 112."], "first_starts_that_became_something_else_on_PET-MAD": {"BCl* + Cl*": 17}, "formation_energy_eV": {"reaction": "2 HCl(g) + BH3(g) → BCl2* + 2.5 H2(g)", "rev-vdW-DF2": -3.27, "r²SCAN+rVV10": -3.53, "optB88-vdW": -3.21, "RPBE": -2.15, "range": "1.38 eV, 45% of their mean size (0.32 eV without RPBE)", "signs": "agree"}, "in_rev-vdW-DF2": {"bonded": "Cl to 1 Rh (×2); B to 2 Rh", "bonds_to_the_slab_Å": {"Cl1–Rh(s)": [2.62], "B2–Rh(s)": [2.08, 2.08], "Cl3–Rh(s)": [2.59]}, "own_bonds_Å": {"Cl1–B2": 1.85, "B2–Cl3": 1.85}, "bader_charge_e": -0.05, "bader_charges_e": {"Cl1": -0.57, "B2": 1.09, "Cl3": -0.57}, "work_function_eV": {"clean": 5.43, "with_it": 5.34}, "d_band_centre_of_the_bonded_atoms_when_clean_eV": -1.77, "largest_move_of_a_slab_atom_Å": 0.09, "wavenumbers_cm-1": "60 78 86 102 156 289 345 622 637", "poses_and_their_eV_above_it_on_the_structures_mesh": [["Cl to 1 Rh (×2); B to 2 Rh", 0.0], ["Cl to 1 Rh (×2); B to 3 Rh", 0.14], ["Cl to 1 Rh (×2); B to 3 Rh", 0.18]], "structure_Å": "Cl1 0.00 0.00 2.58; B2 -1.35 -0.79 1.59; Cl3 -2.73 -1.57 2.56; Rh(s) 0.68 0.39 0.08; Rh(s) -0.66 -1.98 0.03; Rh(s) -2.04 0.41 0.04; Rh(s) -3.39 -1.96 0.09"}, "run_times": ["a search for a fragment's poses with the learned potential PET-MAD (67 atoms): 266 s on 16 vCPUs (AMD EPYC).", "relaxations with a learned potential, and not DFT (67 atoms): 10 s on one shared H100.", "rev-vdW-DF2 relaxation of a slab, 6 runs (64 to 67 atoms): 27 to 159 s each on 16 vCPUs (AMD EPYC, Intel Xeon).", "rev-vdW-DF2 single point on a slab, with a search for lower electronic states, 3 runs (64 to 67 atoms): 21 to 372 s each on 16 vCPUs (AMD EPYC, Intel Xeon).", "r²SCAN+rVV10 single point on a slab, with a search for lower electronic states, 2 runs (64 to 67 atoms): 103 to 250 s each on 16 vCPUs (AMD EPYC, Intel Xeon).", "optB88-vdW single point on a slab, with a search for lower electronic states, 2 runs (64 to 67 atoms): 43 to 402 s each on 16 vCPUs (AMD EPYC, Intel Xeon).", "RPBE single point on a slab, with a search for lower electronic states, 2 runs (64 to 67 atoms): 26 to 47 s each on 16 vCPUs (AMD EPYC, Intel Xeon).", "rev-vdW-DF2 force constants of an adsorbate by finite differences in the DFT code (67 atoms): 230 s on 16 vCPUs (AMD EPYC)."]}